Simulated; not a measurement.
{"formula": "Y2InN", "space_group": "R-3m", "property": "plasma frequency and Fermi velocity", "method": {"name": "r²SCAN", "program": "The DFT code and BoltzTraP2 26.3.1", "known_error": "In our tests on 28 metals, its plasma frequencies missed the measured ones by 13% in the median and were mostly too high, most of all in the magnets Fe and FeSn, at 1.7 and 2.6 times the measured."}, "notes": ["BoltzTraP2 interpolated the bands from 256 irreducible k-points. The sums over the Fermi surface are at 300 K, without spin–orbit coupling. The plasma frequency is Drude's, unscreened. All electrons are taken to have one mean free path λ, which isn't calculated. Correlations that make electrons heavier are left out."], "values": {"plasma_frequency_eV": 4.14, "rms_fermi_velocity_1e5_m_per_s": 5.18, "resistivity_times_mean_free_path_1e-16_ohm_m2": 15.5, "lowest_plasma_frequency_eV": 2.88, "highest_plasma_frequency_eV": 4.64, "resistivity_times_mean_free_path_along_best_axis_1e-16_ohm_m2": 12.7, "resistivity_times_mean_free_path_along_worst_axis_1e-16_ohm_m2": 28.3}, "structure": {"cell": {"a": 3.534, "c": 23.455}, "sites": [["Y", "6c", 0, 0, 0.2235], ["In", "3a", 0, 0, 0], ["N", "3b", 0, 0, 0.5]], "relaxed_in": "r²SCAN", "starting_structure": "a calculated one from the Alexandria database"}, "ground_state": {"method": "r²SCAN", "program": "dft", "energy_above_hull_meV_per_atom": 97, "magnetic_order": "none"}, "notes_on_the_results": {"notes": ["The plasma frequency is 4.64 eV in the ab plane and 2.88 along c, with a root mean square of 4.14. On their own k-mesh, these sums have 0.52 states per eV and atom at the Fermi level.", "The resistivity times λ is 12.7 × 10⁻¹⁶ Ω m² in the ab plane and 28.3 along c, with a harmonic mean of 15.5."]}, "run_times": {"this_property": ["r²SCAN single point with band energies, 3 runs (4 atoms, 578 k-points): from 10 s (bands at 111 k-points) to 15 s (bands at 320 k-points) on 4 vCPUs (AMD EPYC), summing to 36 s.", "BoltzTraP2, band interpolation and Boltzmann transport, 2 runs (4 atoms, 2 bands): 6 s (111 irreducible k-points) and 6 s (256 irreducible k-points) on 4 vCPUs (AMD EPYC).", "Together these used 3.2 vCPU-minutes."]}}